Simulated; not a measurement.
{"formula": "YRhO3", "space_group": "Pnma", "property": "lattice thermal conductivity", "of": {"temperature_K": 600}, "method": {"name": "the phonons' Boltzmann equation with three-phonon, four-phonon and isotope scattering, and wave-like tunnelling between branches, on forces from r²SCAN", "program": "The DFT code, phono3py 4.13 and FourPhonon 1.3, with our own scripts for the force constants", "known_error": "In our test of r²SCAN near 300 K on 7 crystals with such strongly damped phonons, it was typically a factor of 1.4 from the measured value, and mostly too low."}, "notes": ["The crystal is taken as perfectly ordered, and any mixing of its elements on one kind of site, as in a solid solution, would usually lower the conductivity, and greatly if their masses differ widely.", "The conductivity is a mean over directions, for the perfect lattice as it is at 0 K, whether or not that survives to this temperature.", "The force constants were fitted to the forces in 70 randomly displaced supercells, with Born charges found by perturbation theory with r²SCAN.", "The strongest bonds set the cubic forces' share, which says little of a loosely held atom.", "The carriers' medians are weighted by the heat that each mode carries, and that of the free path needn't be the product of the other two. These medians follow whichever modes still carry the heat, so more scattering can raise them.", "Branches are counted from the lowest at each wavevector.", "The phonons' mesh has 315 wavevectors, and a listed mode's share of the heat is that of all its equivalent wavevectors together. The modes nearest Γ also stand for the longer waves that the mesh misses, so their shares, and those of the lowest frequencies, depend on the mesh. The four-phonon rates are sampled at random, so the lifetime and share of a mode that is scattered mostly that way can be far off.", "Tunnelling between branches is in the conductivity, and is left out of the shares of the heat and of the medians.", "An element's sites are numbered in the order in which the structure lists them.", "Wavevectors q are in the reciprocal axes of the conventional cell.", "The remaining notes are on the crystal's structure and ground state.", "In our tests on compounds of Rh, Ir, Pd, Pt or Au with oxygen or a halogen, the gap in r²SCAN was typically 30 to 50% narrower than HSE06's, which may itself be too wide."], "caution": "Some of these results are doubtful; see the notes after them.", "values": {"conductivity_W_per_m_K": 2.6, "conductivity_by_axis_W_per_m_K": {"a": 3.4, "b": 2.4, "c": 2.1}, "isotopically_pure_conductivity_W_per_m_K": 2.6, "conductivity_in_100_nm_grains_W_per_m_K": 2.3, "conductivity_by_axis_within_one_100_nm_grain_W_per_m_K": {"a": 2.9, "b": 2.2, "c": 1.9}, "frequency_below_which_heat_is_carried_in_100_nm_grains_cm-1": {"50%": 96, "90%": 426}, "percent_of_heat_by_the_lowest_three_branches_in_100_nm_grains": 48, "lattice_thermal_diffusivity_mm2_per_s": 0.78, "isochoric_heat_capacity_MJ_per_m3_K": 3.38, "heat_carriers": {"median_free_path_nm": 6.5, "median_speed_km_per_s": 3.2, "median_lifetime_ps": 1.7, "percent_of_heat_capacity_that_carries_half_the_heat": 0.98}, "frequency_below_which_heat_is_carried_cm-1": {"50%": 80, "90%": 410}, "percent_of_heat_by_frequency_cm-1": {"0 to 50": 25, "50 to 100": 33, "100 to 150": 9, "150 to 200": 12, "200 to 250": 6, "250 to 300": 3, "300 to 350": 1, "350 to 400": 1, "400 to 450": 3, "450 to 500": 2, "over 500": 5}, "percent_of_heat_by_branch": {"1": 22, "2": 17, "3": 15, "4": 4, "5": 3, "6": 3, "7 to 60": 36}, "modes_that_carry_the_most_heat": [{"branch": 3, "at": "q = (1/7, 0, 0)", "equivalent_wavevectors": 2, "frequency_cm-1": 60, "speed_km_per_s": 7.2, "lifetime_ps": 13, "percent_of_heat": 7.4}, {"branch": 1, "at": "q = (1/7, 0, 1/9)", "equivalent_wavevectors": 4, "frequency_cm-1": 33, "speed_km_per_s": 3.3, "lifetime_ps": 20, "percent_of_heat": 3.9}, {"branch": 3, "at": "q = (1/7, 1/5, 0)", "equivalent_wavevectors": 4, "frequency_cm-1": 81, "speed_km_per_s": 6.3, "lifetime_ps": 3.1, "percent_of_heat": 2.4}, {"branch": 3, "at": "q = (0, 0, 1/9)", "equivalent_wavevectors": 2, "frequency_cm-1": 43, "speed_km_per_s": 6.1, "lifetime_ps": 7.0, "percent_of_heat": 2.3}, {"branch": 1, "at": "q = (1/7, 1/5, 1/9)", "equivalent_wavevectors": 8, "frequency_cm-1": 41, "speed_km_per_s": 2.9, "lifetime_ps": 7.3, "percent_of_heat": 2.0}, {"branch": 1, "at": "q = (0, 1/5, 1/9)", "equivalent_wavevectors": 4, "frequency_cm-1": 39, "speed_km_per_s": 3.3, "lifetime_ps": 9.7, "percent_of_heat": 2.0}, {"branch": 1, "at": "q = (1/7, 0, 0)", "equivalent_wavevectors": 2, "frequency_cm-1": 30, "speed_km_per_s": 3.5, "lifetime_ps": 13, "percent_of_heat": 1.8}, {"branch": 2, "at": "q = (1/7, 0, 1/9)", "equivalent_wavevectors": 4, "frequency_cm-1": 35, "speed_km_per_s": 3.3, "lifetime_ps": 8.6, "percent_of_heat": 1.7}], "heat_capacity_weighted_anharmonic_linewidth_percent_of_frequency": 5.5, "that_linewidth_without_four_phonon_scattering_percent": 3.2, "cubic_forces_at_classical_thermal_displacements_percent_of_harmonic": 21, "four_phonon_percent_of_heat_carrying_phonons_scattering": 30, "tunnelling_percent_of_conductivity": 24}, "structure": {"cell": {"a": 5.751, "b": 7.586, "c": 5.227}, "sites": [["Y", "4c", 0.0836, 0.25, 0.4705], ["Rh", "4a", 0, 0, 0], ["O", "4c", 0.4489, 0.25, 0.6317], ["O", "8d", 0.1907, 0.5615, 0.6775]], "relaxed_in": "r²SCAN", "starting_structure": "a calculated one from the Materials Project"}, "ground_state": {"method": "r²SCAN", "program": "dft", "energy_above_hull_meV_per_atom": 0, "magnetic_order": "none"}, "notes_on_the_results": {"notes": ["The conductivity would be 44% higher without four-phonon scattering, and unchanged in the relaxation-time approximation.", "Our own correction for the longest sound waves, which phono3py's mesh samples poorly, gives 11% of the conductivity.", "The grains' walls are taken to scatter every phonon. The conductivity in grains includes 0.62 W/(m K) of tunnelling, which was calculated again with the walls' scattering added to the modes' widths. The values by axis within one grain include tunnelling.", "Tunnelling isn't calculated again for the mean values without four-phonon scattering and with one isotope of each element, but is held at 0.62 W/(m K).", "By the fitted force constants, the lowest optical mode at Γ is 74 cm⁻¹, with 54% of its kinetic energy on Y, 26% on O (26% on O2) and 20% on Rh; and the lowest mode of the waves that double the cell, at q = (0, 1/2, 0), is 63 cm⁻¹, moving the atoms mostly along c, with 41% of its kinetic energy on Rh, 38% on Y and 21% on O (15% on O2). A mode can be low because its atoms are heavy, so these shares needn't show which atom is held most loosely.", "At 600 K its phonons are strongly damped. Heat then also shifts their frequencies, which is left out, and can change the value by a third or more.", "A separate calculation of its harmonic spectrum, by frozen waves, found no imaginary mode at its own wavevectors."]}, "run_times": {"this_property": ["Drawing of randomly displaced supercells: 2 s on 4 vCPUs (AMD EPYC).", "r²SCAN single point, 74 runs: from 11 s (60 atoms, 12 k-points) to 43 s (100 atoms, 18 k-points) on 16 vCPUs (AMD EPYC), summing to 26 min.", "r²SCAN DFPT permittivity and Born charges with their ground state (20 atoms, 96 k-points, further k-points of its own for the field's response): 32 s on 16 vCPUs (AMD EPYC).", "phono3py and FourPhonon, phonon Boltzmann transport with three-phonon scattering and randomly sampled four-phonon processes, after a fit of force constants to given forces (20 atoms, 315 three-phonon q-points): 4.5 min on 16 vCPUs (AMD EPYC).", "Together these used 8.2 vCPU-hours."]}}